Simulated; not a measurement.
{"formula": "Lu3TaO7", "space_group": "P-1", "property": "relaxed structure and formation energy", "method": {"name": "r²SCAN", "program": "dft", "known_error": "On oxides and halides in our tests, it missed measured formation enthalpies by 0.07 eV per atom and volumes by 1% on average. Its competing phases and elements may have used any of our builds. Put on one zero, their energies agreed within 0.13 meV per atom in nine of ten, but about one magnetic run in fifty ended in another state."}, "notes": ["A learned potential took the relaxation's first steps, and DFT finished it. No distortion of lower symmetry was looked for, except any that an order of spins or orbitals brings, so the crystal may be unstable against one.", "The values with spin–orbit coupling rest on a further run, with no atom moved. All the others leave it out.", "The hull is built from a list of measured and predicted phases of these elements, in the same method. Most of those were relaxed by a learned potential and then loosely by DFT, which in a few left the potential's cell as it was.", "In our tests the cohesive energies of 22 transition metals missed by 0.4 eV per atom on average, and a compound carries its elements' errors in proportion.", "A label such as Lu1 counts that element's sites, in the structure's order.", "The formation energy is relative to hcp Lu (ferromagnetic in r²SCAN, unlike the real metal; the moments lower that metal by about 25 meV per Lu atom), bcc Ta and O₂ molecules.", "In a wide-gap oxide of Ti, V, Nb, Ta, Mo or W, the gap in r²SCAN is typically 0 to 15% below the measured edge of absorption, by our tests.", "With spin–orbit coupling a gap in r²SCAN is usually too narrow, so it needn't be nearer the real one than the gap without."], "values": {"formation_energy_eV_per_atom": -3.669, "energy_above_hull_meV_per_atom": 8, "cohesive_energy_eV_per_atom": 7.38, "band_gap_eV": 3.8, "gap_is_direct": false, "least_direct_gap_eV": 3.82, "density_g_per_cm3": 9.72, "volume_Å3_per_atom": 12.7, "magnetic_order": "none", "formation_energy_with_spin_orbit_eV_per_atom": -3.664, "band_gap_with_spin_orbit_eV": 3.63, "least_direct_gap_with_spin_orbit_eV": 3.63, "dimensions_of_bonding": 3, "is_polar": false, "nearest_neighbours_Å": {"Ta–O": 1.95, "Lu–O": 2.14}, "neighbours": {"Lu1": "7 O at 2.25 to 2.42 Å", "Lu2": "8 O (7 at 2.15 to 2.74 and 1 at 3.08 Å)", "Lu3": "7 O at 2.14 to 2.39 Å", "Ta1 and Ta2": "6 O at 1.95 to 2.04 Å [TaO₆ octahedron, angles 83 to 97°]", "O1, O4 and O5": "1 Ta at 1.96 to 2.04 Å and 3 Lu at 2.21 to 2.57 Å", "O2": "1 Ta at 1.98 Å and 3 Lu (1 at 2.27, 1 at 2.42 and 1 at 2.74 Å)", "O3": "2 Ta at 1.95 and 1.97 Å (143° apart) and 2 Lu at 2.29 and 3.08 Å", "O6": "4 Lu at 2.14 to 2.29 Å", "O7": "4 Lu at 2.14 to 2.27 Å"}, "shortest_distances_of_other_pairs_Å": {"Lu–Ta": 3.38, "Lu–Lu": 3.45, "Ta–Ta": 3.72}, "lowest_mixture_of_other_formulas": [{"formula": "LuTaO4", "space_group": "P2/c", "share_of_atoms": 0.545, "formation_energy_eV_per_atom": -3.525, "structure_is_from": "the Materials Project"}, {"formula": "Lu2O3", "space_group": "Ia-3", "share_of_atoms": 0.455, "formation_energy_eV_per_atom": -3.86, "structure_is_from": "the Materials Project"}], "energy_above_that_mixture_meV_per_atom": 8}, "structure": {"cell": {"a": 6.235, "b": 6.353, "c": 7.437, "alpha": 73.27, "beta": 89.65, "gamma": 82.18}, "sites": [["Lu", "2i", 0.2647, 0.4613, 0.3851], ["Lu", "2i", 0.2681, 0.4525, 0.8939], ["Lu", "2i", 0.4549, 0.9926, 0.7492], ["Ta", "1a", 0, 0, 0], ["Ta", "1b", 0, 0, 0.5], ["O", "2i", 0.0734, 0.6635, 0.1096], ["O", "2i", 0.0797, 0.6753, 0.5471], ["O", "2i", 0.095, 0.9513, 0.7629], ["O", "2i", 0.2939, 0.0684, 0.0204], ["O", "2i", 0.2944, 0.0735, 0.4465], ["O", "2i", 0.4448, 0.3457, 0.6659], ["O", "2i", 0.463, 0.3605, 0.1593]], "relaxed_in": "r²SCAN", "before_relaxation": {"source": "a guess, made by putting other elements into another crystal's structure, and relaxing or resizing it with learned potentials", "space_group": "P-1", "cell": {"a": 6.226, "b": 6.341, "c": 7.42, "alpha": 73.2, "beta": 89.68, "gamma": 82.19}, "sites": [["Lu", "2i", 0.2638, 0.4625, 0.3846], ["Lu", "2i", 0.2673, 0.4559, 0.8912], ["Lu", "2i", 0.4575, 0.9921, 0.7497], ["Ta", "1a", 0, 0, 0], ["Ta", "1b", 0, 0, 0.5], ["O", "2i", 0.0729, 0.6639, 0.1113], ["O", "2i", 0.0796, 0.6749, 0.5473], ["O", "2i", 0.0963, 0.9462, 0.7641], ["O", "2i", 0.2934, 0.0685, 0.0198], ["O", "2i", 0.2941, 0.0721, 0.4473], ["O", "2i", 0.4444, 0.3456, 0.6659], ["O", "2i", 0.4613, 0.3608, 0.1593]]}}, "notes_on_the_results": {"notes": ["Through its 7 O, Lu1 shares edges with 8 Lu and 1 Ta, and corners with 1 Lu and 2 Ta. Through its 8 O, Lu2 shares edges with 9 Lu and 3 Ta. Through its 7 O, Lu3 shares edges with 7 Lu and 2 Ta, and corners with 1 Lu and 2 Ta. Through its 6 O, each Ta shares edges with 6 Lu, and corners with 4 Lu and 2 Ta (Ta–O–Ta 143°).", "Another structure of this formula, one from the Materials Project in space group C222_1, lies 6 meV per atom above the crystal.", "The relaxed crystal is itself among the listed phases, one built by analogy with a form of Er₃TaO₇.", "No moments survive from a start with parallel spins.", "The band gap is indirect, from Γ to the zone-boundary point k = (0.5, 0, 0). The least direct gap lies at Γ. Here k is in the reciprocal axes of the conventional cell."]}, "run_times": {"relaxation_and_ground_state": ["The learned potential PET-MAD, first guess at the structure, which DFT may not use (22 atoms): 16 s on 4 vCPUs (Intel Xeon).", "r²SCAN single point, 2 runs (22 atoms): 11 s (36 k-points, spin-polarised) and 14 s (144 k-points) on 16 vCPUs (AMD EPYC).", "r²SCAN single point (22 atoms, 24 k-points): 15 s on 4 vCPUs (AMD EPYC).", "r²SCAN relaxation (22 atoms, 36 k-points, 6 steps): 11 s on 16 vCPUs (AMD EPYC).", "r²SCAN single point with band energies, 2 runs (22 atoms, 36 k-points): 12 s (bands at 29 k-points) and 26 s (bands at 150 k-points) on 16 vCPUs (AMD EPYC).", "r²SCAN+SOC single point with band energies, 2 runs (22 atoms, 24 k-points): 22 s (bands at 13 k-points) and 28 s (with a search for the band edges over many further k-points) on 16 vCPUs (AMD EPYC).", "Together these used 35 vCPU-minutes."]}}